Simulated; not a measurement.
{"formula": "CuCdVO4", "space_group": "Cmcm", "property": "lattice thermal conductivity", "of": {"temperature_K": 600}, "method": {"name": "the phonons' Boltzmann equation with three-phonon, four-phonon and isotope scattering, and wave-like tunnelling between branches, on forces from r²SCAN", "program": "The DFT code, phono3py 4.13 and FourPhonon 1.3, with our own scripts for the force constants", "known_error": "In our tests near 300 K, some in PBEsol, crystals that were too anharmonic for this method or had imaginary modes came out at 0.3 to 4 times the measured value."}, "notes": ["An element's sites are numbered in the order in which the structure lists them.", "Wavevectors q are in the reciprocal axes of the conventional cell. After ≡ comes the shortest equivalent one.", "The remaining notes are on the crystal's structure and ground state.", "r²SCAN binds monovalent Cu in oxides too weakly against divalent Cu and the metal, by about 0.1 eV for each Cu atom in our test against measurement. So it makes Cu₂O unstable against CuO and Cu, though the real one is stable.", "r²SCAN puts Cu's and Ag's filled d levels too high, so such a compound's gap is typically 0.8 to 1.5 eV too narrow, and can close."], "caution": "Some of these results are doubtful; see the notes after them.", "structure": {"cell": {"a": 5.982, "b": 8.996, "c": 6.492}, "sites": [["Cu", "4c", 0, 0.3075, 0.25], ["Cd", "4a", 0, 0, 0], ["V", "4c", 0, 0.6344, 0.25], ["O", "8f", 0, 0.2585, 0.5323], ["O", "8g", 0.2333, 0.5174, 0.25]], "relaxed_in": "r²SCAN", "starting_structure": "a measured one from the Crystallography Open Database"}, "values": {"conductivity_W_per_m_K": null}, "ground_state": {"method": "r²SCAN", "program": "dft", "energy_above_hull_meV_per_atom": 27, "magnetic_order": "none"}, "notes_on_the_results": {"notes": ["The conductivity isn't settled, since at 600 K the calculated widths of its phonons are on average 30.9% of their frequencies, counting none as over 100%, and we trust this perturbation theory only up to 8%. Without four-phonon scattering, whose calculated rates are unsure once they are so high, the mean width would be 10.5%. The fitted force constants give no imaginary phonon.", "The solution itself came to 0.92 W/(m K), as a mean over directions. That and the figures below may be far off, and count as no values. In our tests, crystals that were too anharmonic mostly came out at 0.4 to 0.9 times their measured conductivities, but CuI at 4 times. The force constants were fitted to the forces in 100 randomly displaced supercells, with Born charges found by perturbation theory with r²SCAN.", "By direction, the solution came to 0.80 W/(m K) along a, 0.62 along b and 1.34 along c.", "The heat capacity is 3.08 MJ/(m³ K). In displacements as large as classical thermal motion's, the cubic forces are 26% of the harmonic ones. The strongest bonds set that figure, which says little of a loosely held atom. Over all the modes, most of which carry little heat, the phonons' widths are on average 30.9% of their frequencies, and would be 10.5% without four-phonon scattering. Four-phonon collisions make 49% of the scattering of those that carry the heat.", "Half of the heat is carried by phonons below 124 cm⁻¹, and nine tenths below 418, in a spectrum that reaches 868 and whose widest gap runs from 479 to 673. Half is carried by free paths of over 0.44 nm, in modes that hold 5.9% of the heat capacity. Half is carried by phonons that are faster than 2.1 km/s, and half by those that live longer than 0.20 ps. These medians follow whichever modes still carry the heat, so more scattering can raise them. Those figures are of the mean over directions. In the worst one, half of the heat is carried by modes that hold 0.43% of the heat capacity, and the carriers' velocities have a median component that way of 1.2 km/s, and their lifetimes a median of 0.51 ps. In the best, those are 3.8%, 2.1 km/s and 0.18 ps.", "By frequency, in steps of 100 cm⁻¹ from zero, the shares of the heat are 37, 32, 8, 13, 4, 0, 1 and 5%, with 2% above 800. By branch, counted from the lowest at each wavevector, the first 6 carry 13, 8, 2, 2, 3 and 3%, and the other 36 together 69%.", "These are the 8 modes with the largest shares of the heat on this mesh of 630 wavevectors, each with its number of equivalent wavevectors, its frequency, speed and lifetime, and their joint share: branch 1 at q = (1/9, 1/5, 0), ×4, 21 cm⁻¹, 2.2 km/s, 6.8 ps, 2.3%; branch 2 at q = (0, 1/5, 0), ×2, 15 cm⁻¹, 1.9 km/s, 14 ps, 2.2%; branch 1 at q = (0, 0, 1/7), ×2, 16 cm⁻¹, 2.2 km/s, 10 ps, 2.1%; branch 1 at q = (1/9, 0, 0), ×2, 12 cm⁻¹, 1.9 km/s, 14 ps, 1.9%; branch 2 at q = (0, 0, 1/7), ×2, 18 cm⁻¹, 2.5 km/s, 5.6 ps, 1.5%; branch 2 at q = (0, 1/5, 1/7), ×4, 30 cm⁻¹, 2.8 km/s, 2.1 ps, 1.2%; branch 2 at q = (1/9, 0, 0), ×2, 16 cm⁻¹, 2.5 km/s, 5.0 ps, 1.1%; branch 1 at q = (0, 1/5, 1/7), ×4, 23 cm⁻¹, 2.2 km/s, 3.0 ps, 1.1%. The modes nearest Γ also stand for the longer waves that the mesh misses, so their shares, and those of the lowest frequencies, depend on the mesh. The four-phonon rates are sampled at random, so the lifetime and share of a mode that is scattered mostly that way can be far off.", "It would be 80% higher without four-phonon scattering, the same with one isotope of each element, and the same by relaxation times. Tunnelling between modes gives 64% of it, or 0.59 W/(m K), which is left out of the shares of the heat above. Our own correction for the longest sound waves, which phono3py's mesh samples poorly, gives 3% of the conductivity. In grains of 100 nm, whose walls scatter every phonon, it is 0.91 W/(m K), or 99% as much. That includes 0.59 W/(m K) of tunnelling, which was calculated again with the walls' scattering added to the modes' widths. Of the heat in those grains, tunnelling aside, half is carried below 126 cm⁻¹ and nine tenths below 439, and the lowest three branches carry 21%. With tunnelling, the conductivity within such a grain is 0.79 W/(m K) along a, 0.61 along b and 1.33 along c. Tunnelling isn't calculated again for the mean values without four-phonon scattering and with one isotope of each element, but is held at 0.59 W/(m K).", "By the fitted force constants, the lowest optical mode at Γ is 43 cm⁻¹, moving the atoms mostly along a, with 69% of its kinetic energy on Cu, 15% on O (15% on O2) and 14% on Cd; and the lowest mode of the waves that double the cell, at the zone-boundary point q = (1, 0, 0) ≡ (0, 1, 0), is 42 cm⁻¹, moving the atoms mostly along a, with 92% of its kinetic energy on Cu. A mode can be low because its atoms are heavy, so these shares needn't show which atom is held most loosely.", "At 600 K its phonons are strongly damped. Heat then also shifts their frequencies, which is left out, and can change the value by a third or more.", "A separate calculation of its harmonic spectrum, by frozen waves, found no imaginary mode at its own wavevectors."]}, "run_times": {"this_property": ["Drawing of randomly displaced supercells: 2 s on 4 vCPUs (AMD EPYC).", "r²SCAN single point, 86 runs: from 8 s (70 atoms, 6 k-points) to 31 s (70 atoms, 18 k-points) on 16 vCPUs, summing to 21 min.", "r²SCAN single point, 18 runs (42 atoms): from 19 s (2×2×2 k-mesh) to 31 s (12 k-points) on 4 vCPUs (AMD EPYC), summing to 7.5 min.", "r²SCAN DFPT permittivity and Born charges with their ground state (14 atoms, 144 k-points, further k-points of its own for the field's response): 19 s on 16 vCPUs (AMD EPYC).", "phono3py and FourPhonon, phonon Boltzmann transport with three-phonon scattering and randomly sampled four-phonon processes, after a fit of force constants to given forces (14 atoms, 630 three-phonon q-points): 5.1 min on 16 vCPUs (Intel Xeon).", "Together these used 7.5 vCPU-hours."]}}